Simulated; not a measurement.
{"formula": "MnPtZn", "space_group": "Imm2", "property": "Bader charges", "method": {"name": "r²SCAN, with Bader's analysis of the density", "program": "our DFT code", "known_error": "In our tests on over 100 crystals, our DFT code's and VASP's mean charges of an element differed by 0.01 e in the median, and by about 0.3 e at most, in perchlorates, where our DFT code's match a calculation with all the electrons."}, "notes": ["A Bader charge is not an oxidation state: in a salt it's usually smaller, and in an alloy it also counts how the atoms share the space.", "Our own script averages the atoms' charges, and gives any maximum of the density on a bond between two like atoms of a non-metal or metalloid to those atoms.", "Electrons between the atoms, as in an electride, count as an atom's unless the density has a maximum there.", "The values leave out spin–orbit coupling.", "The remaining notes are on the crystal's structure and ground state.", "A non-collinear magnetic order, of which none was calculated, may be lower.", "r²SCAN can give a metal moments that are too large, or that the real one lacks, and can choose the wrong order.", "r²SCAN's large moments on Mn made several metals' volumes over 5% too large in our tests."], "caution": "The crystal's structure or ground state is in some doubt; see the notes after the results.", "values": {"mean_charges_e": {"Mn": 0.82, "Pt": -1.1, "Zn": 0.28}, "mean_basin_volumes_Å3": {"Mn": 11.1, "Pt": 20.1, "Zn": 12.2}}, "structure": {"cell": {"a": 2.831, "b": 3.739, "c": 8.191}, "sites": [["Mn", "2a", 0, 0, 0], ["Pt", "2a", 0, 0, 0.3357], ["Zn", "2a", 0, 0, 0.6711]], "relaxed_in": "r²SCAN", "starting_structure": "a calculated one from the Alexandria database"}, "ground_state": {"method": "r²SCAN", "program": "our DFT code", "energy_above_hull_meV_per_atom": 36, "magnetic_order": "antiferromagnetic"}, "notes_on_the_results": {"notes": ["The remaining notes are on the crystal's structure and ground state.", "In its magnetic order, a distortion strains the crystal by up to 0.4% and shifts atoms by up to 0.03 Å, which is averaged out in the structure that is given."]}, "run_times": {"this_property": ["Our DFT code, r²SCAN single point with Bader charges (12 atoms, 1,152 k-points, spin-polarised): 2.2 min on 16 vCPUs (AMD EPYC)."]}}